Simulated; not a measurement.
{"formula": "InCl3", "space_group": "C2/m", "property": "Seebeck coefficient against doping and temperature", "of": {"carriers": "electrons"}, "method": {"name": "Boltzmann equation at a constant relaxation time, on r²SCAN's bands with spin–orbit coupling and without rVV10", "program": "The DFT code and BoltzTraP2 26.3.1", "known_error": "In our only tests with gaps over 1 eV in r²SCAN, on three oxides and TiCoSb, whose gaps reach 2.2 eV, it fell short of all 14 measured coefficients, typically by a third."}, "notes": ["BoltzTraP2 interpolated the bands from 175 k-points that symmetry leaves distinct, and misses further points near the edges by about 2 meV.", "Each mass is that of one parabolic band with as many electrons and the same conductivity or Seebeck coefficient.", "The values without an axis are for grains of all orientations side by side. In so low a symmetry the axes are the conductivity's principal ones, which are found anew at each doping and temperature.", "While one sign of carrier conducts, the coefficient depends on how the relaxation time changes with energy, and not on its length. The second set of values has scattering in proportion to the density of states, which in doped crystals missed measurements by more, nearly always falling short, and sometimes had the wrong sign.", "Doping only moves the Fermi level in the static crystal's bands, which is crude at 10²¹ per cm³. Phonon drag and polarons are left out, and whether the crystal can be so doped or so heated isn't calculated.", "The remaining notes are on the crystal's structure and ground state.", "The gap of a halide in r²SCAN+rVV10 is typically 25 to 35% too narrow, by our tests."], "values": {"net_doping_per_cm3": [1e+18, 1e+19, 1e+20, 1e+21], "seebeck_coefficient_microvolt_per_K": {"300 K": [-416, -225, -77, -50], "600 K": [-517, -322, -153, -81], "900 K": [-600, -404, -224, -107]}, "seebeck_coefficient_with_scattering_by_density_of_states_microvolt_per_K": {"300 K": [-362, -176, -40, 41], "600 K": [-451, -256, -82, 48], "900 K": [-512, -315, -129, 22]}, "seebeck_coefficient_by_axis_microvolt_per_K": {"best conducting": {"300 K": [-418, -226, -79, -62], "600 K": [-523, -328, -162, -103], "900 K": [-616, -420, -242, -130]}, "second": {"300 K": [-416, -225, -77, -53], "600 K": [-518, -323, -155, -76], "900 K": [-600, -404, -224, -99]}, "third": {"300 K": [-415, -224, -75, -24], "600 K": [-510, -314, -140, -46], "900 K": [-580, -383, -200, -73]}}, "conductivity_over_relaxation_time_1e18_per_ohm_m_s": {"300 K": [0.048, 0.48, 4.3, 24], "600 K": [0.043, 0.42, 3.8, 21], "900 K": [0.033, 0.33, 2.9, 17]}, "conductivity_over_relaxation_time_by_axis_1e18_per_ohm_m_s": {"best conducting": {"300 K": [0.052, 0.51, 4.7, 30], "600 K": [0.047, 0.46, 4.2, 27], "900 K": [0.038, 0.37, 3.5, 23]}, "second": {"300 K": [0.047, 0.47, 4.2, 25], "600 K": [0.042, 0.41, 3.7, 21], "900 K": [0.032, 0.32, 2.9, 17]}, "third": {"300 K": [0.046, 0.46, 4.0, 16], "600 K": [0.04, 0.39, 3.4, 14], "900 K": [0.029, 0.28, 2.5, 11]}}, "fermi_level_above_the_conduction_band_bottom_eV": {"300 K": [-0.06, 0.01, 0.13, 0.36], "600 K": [-0.18, -0.06, 0.1, 0.33], "900 K": [-0.34, -0.16, 0.04, 0.29]}, "conductivity_mass_in_electron_masses": {"300 K": [0.58, 0.59, 0.66, 1.2], "600 K": [0.66, 0.67, 0.74, 1.4], "900 K": [0.86, 0.87, 0.96, 1.6]}, "seebeck_mass_in_electron_masses": {"300 K": [0.55, 0.55, 0.57, 1.7], "600 K": [0.6, 0.61, 0.68, 1.4], "900 K": [0.76, 0.77, 0.85, 1.3]}, "highest_power_factor_over_relaxation_time_1e10_W_per_m_K2_s": {"300 K": 6.0, "600 K": 14, "900 K": 20}, "doping_at_that_power_factor_per_cm3": {"300 K": 9e+20, "600 K": 9e+20, "900 K": 7e+20}, "seebeck_coefficient_at_that_power_factor_microvolt_per_K": {"300 K": -52, "600 K": -85, "900 K": -124}, "with_a_coefficient_of_at_least_100_microvolt_per_K": {"highest_power_factor_over_relaxation_time_1e10_W_per_m_K2_s": {"300 K": 2.9, "600 K": 12}, "doping_at_that_power_factor_per_cm3": {"300 K": 3e+19, "600 K": 4e+20}, "seebeck_coefficient_at_that_power_factor_microvolt_per_K": {"300 K": -138, "600 K": -100}}, "gap_of_these_bands_eV": 4.12}, "structure": {"cell": {"a": 6.413, "b": 11.092, "c": 6.277, "beta": 109.52}, "sites": [["In", "4g", 0, 0.1664, 0], ["Cl", "4i", 0.2269, 0, 0.2457], ["Cl", "8j", 0.2458, 0.1751, 0.758]], "relaxed_in": "r²SCAN+rVV10", "starting_structure": "a calculated one from the Materials Cloud three-dimensional crystals database, as copied in the data set Massive Atomic Diversity"}, "ground_state": {"method": "r²SCAN+rVV10", "program": "dft", "energy_above_hull_meV_per_atom": 0, "magnetic_order": "none"}, "notes_on_the_results": {"notes": ["The bands have a gap of 4.12 eV, against a gap of 4.12 eV without spin–orbit coupling.", "Within 0.3 eV of their bottom, the conduction bands have minima at Γ (one valley) and at the zone-boundary point k = (0.5, 0.5, −0.5) (2 valleys, 0.29 eV higher). Here k is in the reciprocal axes of the conventional cell. Valleys with a barrier of under 15 meV between them count as one.", "The highest power factor is sought among the dopings of 10¹⁷ to 10²¹ per cm³ that give the coefficient the carriers' own sign, and leave the Fermi level within 0.5 eV of the gap. At 300 and 600 K its coefficient is under 100 μV/K in size, so the carriers' own conduction of heat would leave a poor thermoelectric."]}, "run_times": {"this_property": ["r²SCAN single point, 2 runs (8 atoms): 7 s (40 k-points) and 13 s (192 k-points) on 4 vCPUs (AMD EPYC).", "r²SCAN single point with band energies, 2 runs (8 atoms, 40 k-points): 9 s (bands at 20 k-points) and 17 s (bands at 118 k-points) on 4 vCPUs (AMD EPYC).", "r²SCAN+SOC single point with band energies, 3 runs (8 atoms, 40 k-points): from 7 s (bands at 18 k-points) to 18 s (bands at 134 k-points) on 16 vCPUs (AMD EPYC), summing to 36 s.", "BoltzTraP2, band interpolation and Boltzmann transport (8 atoms, 12 bands, 175 irreducible k-points): 5 s on 4 vCPUs (AMD EPYC).", "BoltzTraP2, band interpolation and search for valleys (8 atoms, 12 bands, 175 irreducible k-points): 3 s on 4 vCPUs (AMD EPYC).", "Together these used 13 vCPU-minutes."]}}